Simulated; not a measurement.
{"formula": "La3BiS6", "space_group": "R-3", "property": "lattice thermal conductivity", "of": {"temperature_K": 300}, "method": {"name": "the phonons' Boltzmann equation with three-phonon, four-phonon and isotope scattering, and wave-like tunnelling between branches, on forces from r²SCAN+rVV10", "program": "The DFT code, phono3py 4.13 and FourPhonon 1.3, with our own scripts for the force constants", "known_error": "In our test of r²SCAN near 300 K on 44 crystals that are bonded in three dimensions, it lay typically 13% above single crystals' measured values and 50% above polycrystals', and one in ten was off by a factor of 2."}, "notes": ["The crystal is taken as perfectly ordered, and any mixing of its elements on one kind of site, as in a solid solution, would usually lower the conductivity, and greatly if their masses differ widely.", "The conductivity is a mean over directions, for the perfect lattice as it is at 0 K, whether or not that survives to this temperature.", "The force constants were fitted to the forces in 70 randomly displaced supercells, with Born charges found by perturbation theory with r²SCAN.", "The strongest bonds set the cubic forces' share, which says little of a loosely held atom.", "The carriers' medians are weighted by the heat that each mode carries, and that of the free path needn't be the product of the other two. These medians follow whichever modes still carry the heat, so more scattering can raise them.", "Branches are counted from the lowest at each wavevector.", "The phonons' mesh has 375 wavevectors, and a listed mode's share of the heat is that of all its equivalent wavevectors together. The modes nearest Γ also stand for the longer waves that the mesh misses, so their shares, and those of the lowest frequencies, depend on the mesh.", "Tunnelling between branches is in the conductivity, and is left out of the shares of the heat and of the medians.", "An element's sites are numbered in the order in which the structure lists them.", "Wavevectors q are in the reciprocal axes of the conventional cell.", "The vibrations are calculated without spin–orbit coupling, which can shift them with such heavy atoms.", "The remaining notes are on the crystal's structure and ground state.", "Without spin–orbit coupling, the gap in r²SCAN+rVV10 of a compound of Pb, Bi or Po can be far wider than the real one, as it is in PbTe and Bi₂Te₃.", "With spin–orbit coupling a gap in r²SCAN+rVV10 is usually too narrow, so it needn't be nearer the real one than the gap without."], "values": {"conductivity_W_per_m_K": 2.6, "conductivity_by_axis_W_per_m_K": {"a": 2.7, "b": 2.7, "c": 2.4}, "isotopically_pure_conductivity_W_per_m_K": 2.6, "conductivity_in_100_nm_grains_W_per_m_K": 1.6, "conductivity_by_axis_within_one_100_nm_grain_W_per_m_K": {"a": 1.7, "b": 1.7, "c": 1.5}, "frequency_below_which_heat_is_carried_in_100_nm_grains_cm-1": {"50%": 39, "90%": 108}, "percent_of_heat_by_the_lowest_three_branches_in_100_nm_grains": 54, "lattice_thermal_diffusivity_mm2_per_s": 2.0, "isochoric_heat_capacity_MJ_per_m3_K": 1.33, "heat_carriers": {"median_free_path_nm": 64, "median_speed_km_per_s": 1.8, "median_lifetime_ps": 31, "percent_of_heat_capacity_that_carries_half_the_heat": 0.59}, "frequency_below_which_heat_is_carried_cm-1": {"50%": 29, "90%": 92}, "percent_of_heat_by_frequency_cm-1": {"0 to 20": 27, "20 to 40": 42, "40 to 60": 13, "60 to 80": 5, "80 to 100": 6, "100 to 120": 3, "over 120": 5}, "percent_of_heat_by_branch": {"1": 21, "2": 30, "3": 20, "4": 3, "5": 3, "6": 3, "7 to 60": 20}, "modes_that_carry_the_most_heat": [{"branch": 3, "at": "q = (1/5, 0, 0)", "equivalent_wavevectors": 6, "frequency_cm-1": 28, "speed_km_per_s": 4.2, "lifetime_ps": 44, "percent_of_heat": 7.3}, {"branch": 2, "at": "q = (1/5, 0, 0)", "equivalent_wavevectors": 6, "frequency_cm-1": 14, "speed_km_per_s": 2.2, "lifetime_ps": 140, "percent_of_heat": 6.1}, {"branch": 3, "at": "q = (0, 1/5, 1/5)", "equivalent_wavevectors": 6, "frequency_cm-1": 34, "speed_km_per_s": 4.1, "lifetime_ps": 32, "percent_of_heat": 4.1}, {"branch": 3, "at": "q = (1/5, 0, 1/5)", "equivalent_wavevectors": 6, "frequency_cm-1": 33, "speed_km_per_s": 4.0, "lifetime_ps": 28, "percent_of_heat": 3.5}, {"branch": 1, "at": "q = (1/5, 0, 0)", "equivalent_wavevectors": 6, "frequency_cm-1": 12, "speed_km_per_s": 1.8, "lifetime_ps": 110, "percent_of_heat": 3.4}, {"branch": 2, "at": "q = (1/5, 0, 1/5)", "equivalent_wavevectors": 6, "frequency_cm-1": 17, "speed_km_per_s": 2.1, "lifetime_ps": 84, "percent_of_heat": 2.8}, {"branch": 2, "at": "q = (0, 1/5, 1/5)", "equivalent_wavevectors": 6, "frequency_cm-1": 16, "speed_km_per_s": 2.1, "lifetime_ps": 76, "percent_of_heat": 2.5}, {"branch": 2, "at": "q = (0, 0, 1/5)", "equivalent_wavevectors": 2, "frequency_cm-1": 9, "speed_km_per_s": 1.8, "lifetime_ps": 330, "percent_of_heat": 2.4}], "heat_capacity_weighted_anharmonic_linewidth_percent_of_frequency": 2.1, "cubic_forces_at_classical_thermal_displacements_percent_of_harmonic": 19, "four_phonon_percent_of_heat_carrying_phonons_scattering": 5, "tunnelling_percent_of_conductivity": 9}, "structure": {"cell": {"a": 11.995, "c": 14.15}, "sites": [["La", "18f", 0.0471, 0.2689, 0.2036], ["Bi", "3a", 0, 0, 0], ["Bi", "3b", 0, 0, 0.5], ["S", "18f", 0.0222, 0.2124, 0.4009], ["S", "18f", 0.031, 0.1912, 0.876]], "relaxed_in": "r²SCAN+rVV10", "starting_structure": "a calculated one from the Alexandria database"}, "ground_state": {"method": "r²SCAN+rVV10", "program": "dft", "energy_above_hull_meV_per_atom": 78, "magnetic_order": "none"}, "notes_on_the_results": {"notes": ["The conductivity would be 5% higher without four-phonon scattering, and unchanged in the relaxation-time approximation.", "Our own correction for the longest sound waves, which phono3py's mesh samples poorly, gives 15% of the conductivity.", "The grains' walls are taken to scatter every phonon. The conductivity in grains includes 0.24 W/(m K) of tunnelling, which was calculated again with the walls' scattering added to the modes' widths. The values by axis within one grain include tunnelling.", "Tunnelling isn't calculated again for the mean values without four-phonon scattering and with one isotope of each element, but is held at 0.24 W/(m K).", "By the fitted force constants, the lowest optical mode at Γ is 43 cm⁻¹, with 45% of its kinetic energy on La, 31% on Bi (22% on Bi1) and 24% on S (16% on S2); and the lowest mode of the waves that double the cell, at q = (1/2, 0, 1/2), is 32 cm⁻¹, with 49% of its kinetic energy on La, 30% on Bi (30% on Bi2) and 20% on S (15% on S1). Under 40 cm⁻¹ the fit can be off by tens of cm⁻¹, and can hide a weak instability. A mode can be low because its atoms are heavy, so these shares needn't show which atom is held most loosely.", "A separate calculation of its harmonic spectrum, by frozen waves, found no imaginary mode at its own wavevectors."]}, "run_times": {"this_property": ["Drawing of randomly displaced supercells: 2 s on 4 vCPUs (AMD EPYC).", "r²SCAN+rVV10 single point, 74 runs: from 13 s (80 atoms, 2 k-points) to 72 s (100 atoms, 2×2×2 k-mesh) on 16 vCPUs (AMD EPYC), summing to 31 min.", "r²SCAN DFPT permittivity and Born charges with their ground state (20 atoms, 32 k-points, further k-points of its own for the field's response): 34 s on 16 vCPUs (AMD EPYC).", "phono3py and FourPhonon, phonon Boltzmann transport with three-phonon scattering and randomly sampled four-phonon processes, after a fit of force constants to given forces (20 atoms, 375 three-phonon q-points): 4.3 min on 16 vCPUs (Intel Xeon).", "Together these used 9.5 vCPU-hours."]}}